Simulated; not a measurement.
{"property": "core-level binding energies and their shifts (XPS)", "surface": "bare α-quartz SiO₂(0001), closed by siloxane bridges", "species": "AlMe2(OiPr) (isopropoxodimethylaluminium), adsorbed whole. Its Al is bonded to 1 O of the surface; its O is bonded to 1 Si of the surface.", "structure_from": "r²SCAN+rVV10 in our DFT code relaxed it, after a search with a learned potential. It's the lowest structure found in which the adsorbate stays whole, and its reactions, which may lead lower, weren't searched for. In that functional it lies at -1.07 eV from the clean slab and the free adsorbate.", "series": ["Core levels after adsorption of compounds of Al on bare α-quartz SiO₂(0001), closed by siloxane bridges, changing the ligands", "Core levels after adsorption of AlMe2(OiPr) on bare oxides, changing the oxide"], "slab": "The slab was cut from the bulk crystal, with five planes of Si. Its lowest layers are held at the bulk's places, and their cut bonds are capped with OH. Its top was annealed with the learned potential PET-MAD-S 1.6, and r²SCAN+rVV10 then chose among several forms. Here its cell has 35 Si, 78 O, 27 H, Al and 5 C in all, on 1.44 nm², which makes 0.70 of the added species per nm². Its highest filled level lies at its back.", "definition": "A binding energy is the energy that takes one electron out of that atom's core shell, with the other electrons relaxed and the nuclei held, as in the main line of an X-ray photoelectron spectrum (XPS). It counts from the clean face's vacuum level, with the substrate's own lines held where they are on the clean face, as spectra are aligned in practice. A measured spectrum counts from the sample's Fermi level, and so lies several eV lower, so it's the distances between the lines here, the substrate's included, that compare with one. A shift is this line less the other, so that a positive one is a higher binding energy. Its initial-state part is the change in the depth of the shell's Kohn–Sham level without a hole, and its final-state part is the rest, which is negative where the hole is better screened. Satellites, multiplets and vibrations are left out.", "method": "Plane-wave PAW DFT in VASP 6.6.1, in r²SCAN, HSE06 and PBEsol, all on that one structure, with a cutoff of 450 eV, real-space projectors, Gaussian smearing of 0.05 eV, the Γ point, and the Coulomb kernel cut off across the vacuum. The PAW files are Si_GW, O, H, Al_GW and C. Each energy is the difference of two self-consistent total energies, with and without the hole (ΔSCF). The hole is spherical and has no spin, and the rest of the core is frozen. The runs have no spin. The electron leaves the slab. Our own classical correction turns the thin slab, with a hole in every cell, into a thick solid with one hole. It treats the hole as a charge in a layered dielectric (after Komsa and Pasquarello, Phys. Rev. Lett. 110, 095505, 2013), whose permittivity is the slab's own answer to a field in r²SCAN. With a hole the bands' fillings are held, with few or no empty bands, so VASP's warnings of too few bands and of their order are expected. The energy is minimised until a step gains under 3 meV, or for at most 16 steps (twice, if those still gain over 30), in PBEsol from the ground state's orbitals, and then in each other functional from the last one's. That aims at the state which grows out of the ground state, though where the hole pulls an empty level down, electrons can drift into it. Charges are Bader's, from critic2, and count the hole's own. They're only a rough guide to a shift, since a hole makes its atom's basin swell, and the border between two atoms of one element moves easily. So a species' gain of Bader electrons overstates what the hole draws from the slab, most of all where its atom is bonded to the surface. A bond here is a distance within about 0.4 Å of the sum of two covalent radii.", "scale": "The calculation gives only differences, so each functional is made to match one measured line of each element, which no shift depends on: Al 2p3/2 at 72.7 eV from the Fermi level in aluminium (as given by Preobrajenski et al., 2021), with HSE06 made to match r²SCAN on AlCl3 gas instead; O 1s at 539.9 eV in H2O gas (as given by Ozaki et al., 2016); C 1s at 290.84 eV in CH4 gas (as given by Wang and Chong, 2025); Si 2p3/2 at 107.1 eV in SiH4 gas (our estimate from the 107.3 eV that Ozaki et al., 2016 give for Si 2p, which we take for the doublet's centre). ", "known_errors": "Our lab check was on OH, water and small molecules on oxides, half of them on TiO₂. r²SCAN missed 14 measured shifts between two lines of one element in one sample by 0.30 eV on average, or 11% of their mean size (HSE06 by 0.31 eV and PBEsol by 0.29 eV), and by 1.1 at most, and had the right sign in 14 of the 14 of 0.2 eV or more. It missed 4 distances between lines of unlike elements by 0.34 eV on average, or 0.16% (HSE06 by 0.26 eV and PBEsol by 0.53 eV), and by 0.5 at most. That met our own marks. It had no case like this one, with such a species on this sort of substrate, so these values' errors may be larger. The scale of Al is set in a metallic crystal, and carries over to other materials less well. On such scales r²SCAN's binding energies of gases were off from measurements by -0.1 to +0.1 eV for Sn, -1.2 to -0.3 eV for Ti, -1.1 to -0.3 eV for Cr, +0.3 to +0.4 eV for Fe and +0.2 to +0.9 eV for Co (at most 0.3%), and no other element was tested. A distance between such a line and another element's has that error too, and shifts between like compounds should be surer. On the molecules by which we chose the PAW files, r²SCAN's shifts differed on average from those of all-electron PySCF, whose whole core relaxes, by 0.15 eV for Al (6%; 6 molecules; 0.09 eV in the final-state part alone), 0.03 eV for O (2%; 8 molecules; 0.05 eV in the final-state part alone), 0.05 eV for C (1%; 10 molecules; 0.03 eV in the final-state part alone) and 0.18 eV for Si (7%; 6 molecules; 0.11 eV in the final-state part alone). In tests on a few insulators and semiconductors, a line moved by 0.03 eV on average and 0.16 at most with the holes twice as far apart, at the same coverage (21 holes, in PBEsol); by 0.03 eV on average and 0.10 at most with a thicker slab (9 holes, in PBEsol); by 0.01 eV on average and 0.08 at most with a finer k-mesh (15 holes, in PBEsol); by 0.03 eV on average and 0.13 at most with a cutoff of 600 eV and exact projectors (9 holes, in r²SCAN). Between our thin slabs of one compound, the distance of the substrate's own lines from each other varies by up to about 0.4 eV (0.7 in SrTiO₃). No shift of a surface species from a free molecule was checked against measurements, and such a one also has the error of the face's vacuum level. The lines are for this coverage, and include the field of the species in the other cells. In three PBEsol tests outside metals, a quarter of the coverage moved a line by 0.14 to 0.37 eV, or 14 to 27% of the species' change to the vacuum level. A line also depends on its structure: bonds 0.02 Å shorter moved one molecule's Hf 4f by 0.22 eV.", "substrate": {"about": "Its own lines are of a hole on one atom near the clean slab's middle, which is only 4 Å under its outermost atoms, moved by their initial-state shifts to the mean of that element's atoms there.", "binding_energy_eV": {"Si 2p3/2": {"r²SCAN": 108.99, "HSE06": 109.04, "PBEsol": 108.74}, "O 1s": {"r²SCAN": 538.31, "HSE06": 538.3, "PBEsol": 538.28}}, "standard_deviation_of_those_atoms'_levels_in_r²SCAN_eV": {"Si": 0.04, "O": 0.07}, "electronic_permittivity_in_the_slab's_middle_in_r²SCAN": 2.4, "change_of_the_vacuum_level_from_the_clean_face's_in_r²SCAN_eV": -0.47}, "lines": [{"line": "Al 2p3/2", "atom": "Al1", "which_is": "Al in AlMe2(OiPr), bonded to O and 2 C, and to O of the surface", "atoms_like_it_with_itself": 1, "bond_lengths_ang": {"O": [1.81], "C": [1.94, 1.95], "surface O": [1.96]}, "height_over_the_clean_face's_outermost_heavy_atom_ang": 2.0, "binding_energy_eV": {"r²SCAN": 79.37, "HSE06": 79.34, "PBEsol": 79.24}, "shifts": [{"from": "free AlMe2(OiPr)'s Al bonded to O and 2 C", "eV": {"r²SCAN": -0.07, "HSE06": -0.09, "PBEsol": -0.14}, "initial-state_part_in_r²SCAN_eV": 0.73, "final-state_part_in_r²SCAN_eV": -0.8}], "in_r²SCAN": {"bader_charge_without_and_with_the_hole_e": [2.34, 2.52], "species'_gain_of_bader_electrons_with_the_hole": 0.14, "correction_for_the_hole's_images_already_included_eV": 2.5}}, {"line": "O 1s", "atom": "O2", "which_is": "O in AlMe2(OiPr), bonded to C and Al, and to Si of the surface", "atoms_like_it_with_itself": 1, "bond_lengths_ang": {"C": [1.45], "Al": [1.81], "surface Si": [1.87]}, "height_over_the_clean_face's_outermost_heavy_atom_ang": 1.5, "binding_energy_eV": {"r²SCAN": 537.95, "HSE06": 537.94, "PBEsol": 538.03}, "shifts": [{"from": "the substrate's own line", "eV": {"r²SCAN": -0.36, "HSE06": -0.36, "PBEsol": -0.26}, "initial-state_part_in_r²SCAN_eV": -0.14, "final-state_part_in_r²SCAN_eV": -0.22}, {"from": "free AlMe2(OiPr)'s O bonded to C and Al", "eV": {"r²SCAN": 1.15, "HSE06": 1.2, "PBEsol": 1.11}, "initial-state_part_in_r²SCAN_eV": 1.9, "final-state_part_in_r²SCAN_eV": -0.75}], "in_r²SCAN": {"bader_charge_without_and_with_the_hole_e": [-1.43, -0.83], "species'_gain_of_bader_electrons_with_the_hole": 0.13, "correction_for_the_hole's_images_already_included_eV": 2.47}}, {"line": "C 1s", "atom": "C3", "which_is": "C in AlMe2(OiPr), bonded to H, O and 2 C", "atoms_like_it_with_itself": 1, "bond_lengths_ang": {"H": [1.09], "O": [1.45], "C": [1.51, 1.52]}, "height_over_the_clean_face's_outermost_heavy_atom_ang": 2.3, "binding_energy_eV": {"r²SCAN": 292.25, "HSE06": 292.32, "PBEsol": 292.24}, "shifts": [{"from": "free AlMe2(OiPr)'s C bonded to H, O and 2 C", "eV": {"r²SCAN": 0.35, "HSE06": 0.38, "PBEsol": 0.3}, "initial-state_part_in_r²SCAN_eV": 1.05, "final-state_part_in_r²SCAN_eV": -0.7}], "in_r²SCAN": {"bader_charge_without_and_with_the_hole_e": [0.49, -0.57], "species'_gain_of_bader_electrons_with_the_hole": 0.09, "correction_for_the_hole's_images_already_included_eV": 2.53}}, {"line": "C 1s", "atom": "C4", "which_is": "C in AlMe2(OiPr), bonded to 3 H and Al", "atoms_like_it_with_itself": 2, "bond_lengths_ang": {"H": [1.09, 1.09, 1.1], "Al": [1.95]}, "height_over_the_clean_face's_outermost_heavy_atom_ang": 2.7, "binding_energy_eV": {"r²SCAN": 289.02, "HSE06": 289.06, "PBEsol": 289.07}, "shifts": [{"from": "free AlMe2(OiPr)'s C bonded to 3 H and Al", "eV": {"r²SCAN": -0.56, "HSE06": -0.56, "PBEsol": -0.61}, "initial-state_part_in_r²SCAN_eV": 0.17, "final-state_part_in_r²SCAN_eV": -0.73}], "in_r²SCAN": {"bader_charge_without_and_with_the_hole_e": [-0.74, -1.39], "species'_gain_of_bader_electrons_with_the_hole": 0.06, "correction_for_the_hole's_images_already_included_eV": 2.56}}, {"line": "C 1s", "atom": "C5", "which_is": "C in AlMe2(OiPr), bonded to 3 H and C", "atoms_like_it_with_itself": 2, "bond_lengths_ang": {"H": [1.09, 1.09, 1.09], "C": [1.52]}, "height_over_the_clean_face's_outermost_heavy_atom_ang": 3.2, "binding_energy_eV": {"r²SCAN": 290.57, "HSE06": 290.59, "PBEsol": 290.54}, "shifts": [{"from": "free AlMe2(OiPr)'s C bonded to 3 H and C", "eV": {"r²SCAN": 0.27, "HSE06": 0.29, "PBEsol": 0.21}, "initial-state_part_in_r²SCAN_eV": 0.93, "final-state_part_in_r²SCAN_eV": -0.66}], "in_r²SCAN": {"bader_charge_without_and_with_the_hole_e": [0.03, -1.1], "species'_gain_of_bader_electrons_with_the_hole": 0.06, "correction_for_the_hole's_images_already_included_eV": 2.61}}, {"line": "Si 2p3/2", "atom": "Si6", "which_is": "surface Si bonded to 4 O, and to O of the species", "atoms_like_it_with_itself": 1, "bond_lengths_ang": {"O": [1.63, 1.63, 1.71, 1.72], "species O": [1.87]}, "height_over_the_clean_face's_outermost_heavy_atom_ang": -0.3, "binding_energy_eV": {"r²SCAN": 109.08, "HSE06": 109.13, "PBEsol": 108.81}, "shifts": [{"from": "the substrate's own line", "eV": {"r²SCAN": 0.1, "HSE06": 0.1, "PBEsol": 0.07}, "initial-state_part_in_r²SCAN_eV": 0.31, "final-state_part_in_r²SCAN_eV": -0.21}], "in_r²SCAN": {"bader_charge_without_and_with_the_hole_e": [3.24, 3.44], "correction_for_the_hole's_images_already_included_eV": 2.28}}, {"line": "O 1s", "atom": "O7", "which_is": "surface O bonded to 2 Si, and to Al of the species", "atoms_like_it_with_itself": 1, "bond_lengths_ang": {"Si": [1.65, 1.71], "species Al": [1.96]}, "height_over_the_clean_face's_outermost_heavy_atom_ang": 0.1, "binding_energy_eV": {"r²SCAN": 539.02, "HSE06": 539.01, "PBEsol": 538.98}, "shifts": [{"from": "the substrate's own line", "eV": {"r²SCAN": 0.71, "HSE06": 0.71, "PBEsol": 0.69}, "initial-state_part_in_r²SCAN_eV": 0.85, "final-state_part_in_r²SCAN_eV": -0.14}], "in_r²SCAN": {"bader_charge_without_and_with_the_hole_e": [-1.65, -0.95], "correction_for_the_hole's_images_already_included_eV": 2.31}}], "agreement_of_the_functionals": {"shifts_whose_sign_they_agree_on": 6, "shifts_whose_sign_they_disagree_on": 0, "other_shifts_within_0.1_eV_of_zero_in_one_or_more": 2, "their_mean_span": "0.06 eV, or 14% of the shifts' mean size"}, "clean_face's_top_atoms'_binding_energies_in_r²SCAN_eV": ["O bonded to 2 Si, 0.1 Å deep: 538.64", "Si bonded to 4 O, 0.6 Å deep: 108.89", "O bonded to 2 Si, 2.2 Å deep: 538.23"], "structure": {"about": "In Å, with z along the outward normal. The atoms with lines are numbered, and the rest of the species and the slab's nearest atoms follow.", "cell_ang": [[12.878, 0.0, 0.0], [-6.439, 11.153, 0.0], [0.0, 0.0, 22.0]], "atoms": ["Al1 0.00 0.00 0.00", "O2 1.75 -0.14 -0.47", "C3 2.97 -0.17 0.32", "C4 -0.75 -1.64 0.73", "C5 2.95 -1.40 1.20", "Si6 1.68 -0.46 -2.30", "O7 0.04 -0.18 -1.96", "C -0.57 1.74 0.66", "H -1.65 1.87 0.58", "H -0.09 2.58 0.14", "H -0.32 1.83 1.72", "H -1.81 -1.77 0.48", "H -0.70 -1.64 1.82", "H -0.23 -2.54 0.38", "C 3.09 1.12 1.09", "H 3.89 -1.48 1.75", "H 2.81 -2.31 0.61", "H 2.14 -1.34 1.93", "H 3.78 -0.25 -0.40", "H 3.08 1.98 0.42", "H 2.28 1.23 1.81", "H 4.03 1.14 1.64", "O 2.85 0.67 -2.49", "O 2.19 -1.99 -2.08", "Si -1.14 -0.99 -2.77", "O 1.40 -0.60 -3.99", "O 4.80 -1.82 -2.04", "O -2.49 -0.36 -2.17", "O -0.97 -2.52 -2.33", "O 1.31 2.81 -2.17", "O -1.08 -0.80 -4.37", "Si 3.53 -2.57 -2.71", "O -1.91 2.22 -2.22", "O 3.90 3.02 -2.09", "Si 2.67 2.22 -2.79", "O -0.67 4.50 -1.98", "O 5.86 1.28 -2.10", "Si 0.35 -0.91 -5.16", "Si -2.97 1.10 -2.66", "Si 0.77 4.25 -2.65", "O 3.58 -2.38 -4.33", "O -3.44 -3.43 -2.02", "O 3.68 -4.13 -2.31", "Si -1.95 3.77 -2.64"]}, "run_times": ["the ground state of a slab in VASP, in PBEsol and then r²SCAN and then HSE06, with its answer to a field (146 atoms): 1,313 s on 16 vCPUs (AMD EPYC).", "a core hole of a slab in VASP, in PBEsol and then r²SCAN and then HSE06, 7 runs (146 atoms): 909 to 1,355 s each on 16 vCPUs (AMD EPYC, Intel Xeon)."]}